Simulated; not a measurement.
{"formula": "EuAlH5", "space_group": "P2_12_12_1", "property": "electric field gradients and quadrupole couplings", "method": {"name": "r²SCAN", "program": "dft", "known_error": "In our tests on 74 crystals, none a known magnet or with a U, 83 quadrupole couplings lay typically 10% from the measured ones, but small ones can be far off, and in four salts with nearly degenerate d orbitals Fe's Mössbauer splittings were mostly 1.6 to 3 times too large."}, "notes": ["The gradients are for atoms at rest. Vzz is the tensor's principal value of largest size. A coupling is the size of eQVzz/h, for the isotope's tabulated quadrupole moment Q (Stone, IAEA, INDC(NDS)-0833, 2021). A site's number counts its element's sites in the structure's order.", "Spin–orbit coupling is left out, which can move the gradients at and beside Eu. In our tests it moved some heavy elements' by next to nothing, and Bi's in Bi₂Se₃ by over half.", "We haven't compared a gradient at Eu with measurement, so the known error doesn't cover it.", "The gradients are those of the magnetic state, whose order, uneven filling of the orbitals or slight distortion can give a site a gradient or an asymmetry that the structure's symmetry forbids. Where it makes a site's atoms differ, the largest is given. An NQR line leaves out the hyperfine field of that order, which would split it.", "Our tests had no ²H.", "The remaining notes are on the crystal's structure and ground state.", "r²SCAN can make the volume of a compound of divalent Eu 5% too small.", "r²SCAN puts europium's filled 4f states too high, so the real gap may be much wider than r²SCAN's.", "r²SCAN can choose the wrong magnetic order, or give one to a crystal that really has none."], "caution": "The crystal's structure or ground state is in some doubt; see the notes after the results.", "values": {"sites": {"Eu": {"Vzz_1e21_V_per_m2": -2.64, "asymmetry": 0.34, "isotope": "151Eu", "quadrupole_coupling_size_MHz": 57.6, "highest_NQR_line_MHz": 16.9}, "Al": {"Vzz_1e21_V_per_m2": -1.95, "asymmetry": 0.46, "Vzz_axis": "towards a neighbouring H", "isotope": "27Al", "quadrupole_coupling_size_MHz": 6.92, "highest_NQR_line_MHz": 2.0}, "H1": {"Vzz_1e21_V_per_m2": 0.62, "asymmetry": 0.73, "isotope": "2H", "quadrupole_coupling_size_MHz": 0.043, "highest_NQR_line_MHz": 0.04}, "H2": {"Vzz_1e21_V_per_m2": 0.91, "asymmetry": 0.29, "isotope": "2H", "quadrupole_coupling_size_MHz": 0.063, "highest_NQR_line_MHz": 0.052}, "H3": {"Vzz_1e21_V_per_m2": 0.45, "asymmetry": 0.33, "isotope": "2H", "quadrupole_coupling_size_MHz": 0.031, "highest_NQR_line_MHz": 0.026}, "H4": {"Vzz_1e21_V_per_m2": 0.64, "asymmetry": 0.32, "isotope": "2H", "quadrupole_coupling_size_MHz": 0.044, "highest_NQR_line_MHz": 0.037}, "H5": {"Vzz_1e21_V_per_m2": 0.65, "asymmetry": 0.14, "isotope": "2H", "quadrupole_coupling_size_MHz": 0.045, "highest_NQR_line_MHz": 0.035}}}, "structure": {"cell": {"a": 4.404, "b": 5.088, "c": 12.444}, "sites": [["Eu", "4a", 0.2115, 0.1396, 0.3408], ["Al", "4a", 0.1809, 0.1259, 0.0847], ["H", "4a", 0.02, 0.8859, 0.011], ["H", "4a", 0.0193, 0.8704, 0.4925], ["H", "4a", 0.125, 0.628, 0.3271], ["H", "4a", 0.1688, 0.1014, 0.6717], ["H", "4a", 0.1889, 0.6174, 0.6608]], "relaxed_in": "r²SCAN", "starting_structure": "a guess, made by putting other elements into another crystal's structure, and relaxing or resizing it with learned potentials"}, "ground_state": {"method": "r²SCAN", "program": "dft", "energy_above_hull_meV_per_atom": 0, "magnetic_order": "ferromagnetic"}, "notes_on_the_results": {"notes": ["By Löwdin's projections, Al's p orbital along the axis of Vzz holds 0.68 electrons, and the two across it 0.59 each on average. These counts move charge from anions to cations, so they compare only between sites with like neighbours, and to about 0.03 electron. In our tests an imbalance of under 0.2 electron followed the gradient poorly.", "The remaining notes are on the crystal's structure and ground state.", "Learned potentials relaxed some other structures of this formula and put them higher, and DFT didn't calculate them, so one may still be lower."]}, "run_times": {"this_property": ["r²SCAN single point with electric field gradients (28 atoms, 168 k-points, spin-polarised): 54 s on 16 vCPUs (Intel Xeon).", "r²SCAN single point (28 atoms, 168 k-points, spin-polarised): 56 s on 16 vCPUs (Intel Xeon).", "Together these used 29 vCPU-minutes."]}}